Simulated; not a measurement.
{"formula": "Zr2Co3Sn", "space_group": "P6_3/mmc", "property": "relaxed structure and formation energy", "method": {"name": "r²SCAN", "program": "dft", "known_error": "On magnetic metals in our tests, it missed measured formation enthalpies by 0.08 eV per atom and volumes by 2% on average. Its competing phases and elements may have used any of our builds. Put on one zero, their energies agreed within 0.13 meV per atom in nine of ten, but about one magnetic run in fifty ended in another state."}, "notes": ["A learned potential took the relaxation's first steps, and DFT finished it. No distortion of lower symmetry was looked for, except any that an order of spins or orbitals brings, so the crystal may be unstable against one.", "The values with spin–orbit coupling rest on a further run, with no atom moved and the spins started along c. All the others leave it out.", "The hull is built from a list of measured and predicted phases of these elements, in the same method. Most of those were relaxed by a learned potential and then loosely by DFT, which in a few left the potential's cell as it was.", "In our tests the cohesive energies of 22 transition metals missed by 0.4 eV per atom on average, and a compound carries its elements' errors in proportion.", "The states at the Fermi level are averaged over about 0.1 eV.", "The formation energy is relative to ω-Zr (lower in r²SCAN than its usual form), ferromagnetic fcc Co (lower in r²SCAN than its usual form) and grey Sn.", "Our list of phases has no other structure of this formula, so none was compared.", "r²SCAN puts the magnetic metals Cr, Fe and Co too low in energy beside many of their compounds, so one that has been made can seem unstable, most of all where that element is among its competing phases. In our tests, the formation energies of CoSb, Co₂P, Zr₂Co, HfCo₂, FeGe, FeSi and Cr₃Si lay about 0.1 to 0.2 eV per atom above measured ones, but those of Pt's alloys with Cr or Fe (CrPt₃, FePt, FePt₃ and Fe₃Pt) lay about as far below. r²SCAN puts grey tin, the reference for Sn, about 0.1 eV per atom too far below white tin, the metal (against the real difference in Mehl et al., arXiv:2010.07168). So a metal's formation energy can be about 0.1 eV too high for each Sn atom, as our fit to measured intermetallics also finds, with a wide scatter. That changes its energy above the hull only where elemental Sn is a competing phase.", "r²SCAN can give a metal moments that are too large, or that the real one lacks, and can choose the wrong order."], "structure": {"cell": {"a": 5.191, "c": 8.258}, "sites": [["Zr", "4f", "1/3", "2/3", 0.0678], ["Co", "6h", 0.8169, 0.6338, 0.25], ["Sn", "2a", 0, 0, 0]], "relaxed_in": "r²SCAN", "before_relaxation": {"source": "a guess, made by putting other elements into a known structure and scaling its cell", "space_group": "P6_3/mmc", "cell": {"a": 5.209, "c": 7.972}, "sites": [["Zr", "4f", "1/3", "2/3", 0.0607], ["Co", "6h", 0.8288, 0.6576, 0.25], ["Sn", "2a", 0, 0, 0]]}}, "values": {"formation_energy_eV_per_atom": -0.253, "energy_above_hull_meV_per_atom": 117, "cohesive_energy_eV_per_atom": 5.06, "band_gap_eV": 0.0, "states_at_fermi_level_per_eV_per_atom": 0.51, "unenhanced_sommerfeld_coefficient_mJ_per_K2_per_mol_of_atoms": 1.2, "density_g_per_cm3": 8.24, "volume_Å3_per_atom": 16.06, "magnetic_order": "antiferromagnetic", "kind_of_order_is_decided_in_this_method": true, "net_moment_μB_per_formula_unit": 0.0, "formation_energy_with_spin_orbit_eV_per_atom": -0.254, "band_gap_with_spin_orbit_eV": 0.0, "states_at_fermi_level_with_spin_orbit_per_eV_per_atom": 0.51, "dimensions_of_bonding": 3, "is_polar": false, "nearest_neighbours_Å": {"Co–Co": 2.34, "Co–Sn": 2.64, "Zr–Co": 2.95}, "neighbours": {"Zr": "9 Co (3 at 2.95 and 6 at 3.00 Å), 4 Zr (1 at 3.01 and 3 at 3.20 Å) and 3 Sn at 3.05 Å", "Co": "4 Co (2 at 2.34 and 2 at 2.85 Å, the nearest two 60° apart), 2 Sn at 2.64 Å and 6 Zr (2 at 2.95 and 4 at 3.00 Å) [icosahedron]", "Sn": "6 Co at 2.64 Å and 6 Zr at 3.05 Å [icosahedron]"}, "lowest_mixture_of_other_formulas": [{"formula": "Co2ZrSn", "space_group": "Fm-3m", "share_of_atoms": 0.667, "formation_energy_eV_per_atom": -0.396, "structure_is_from": "the Materials Project"}, {"formula": "ZrCo", "space_group": "Pm-3m", "share_of_atoms": 0.333, "formation_energy_eV_per_atom": -0.318, "structure_is_from": "the Materials Project"}], "energy_above_that_mixture_meV_per_atom": 117}, "run_times": {"relaxation_and_ground_state": ["The learned potential PET-OMat, first guess at the structure, which DFT may not use (12 atoms): 8 s on 4 vCPUs (AMD EPYC).", "r²SCAN single point, 5 runs (12 atoms): from 11 s (320 k-points, light settings) to 29 s (384 k-points, spin-polarised, light settings) on 4 vCPUs (AMD EPYC), summing to 99 s.", "r²SCAN single point, 13 runs (spin-polarised): from 10 s to 54 s (both of those: 12 atoms, 320 k-points, light settings) on 16 vCPUs (AMD EPYC), summing to 5.2 min.", "r²SCAN relaxation, 6 runs (spin-polarised): from 10 s (12 atoms, 320 k-points, 4 steps) to 56 s (24 atoms, 90 k-points, 9 steps) on 16 vCPUs, summing to 3.7 min.", "r²SCAN single point with band energies (12 atoms, 600 k-points, bands at 125 k-points, spin-polarised): 26 s on 16 vCPUs (AMD EPYC).", "r²SCAN single point with density of states (12 atoms, 144 k-points, 1,152-point k-mesh for the density of states, spin-polarised): 20 s on 16 vCPUs (AMD EPYC).", "r²SCAN+SOC single point with density of states (12 atoms, 144 k-points, 1,152-point k-mesh for the density of states): 2.1 min on 16 vCPUs (Intel Xeon).", "Together these used 3.2 vCPU-hours."]}}